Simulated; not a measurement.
{"formula": "CsBr", "space_group": "Pm-3m", "property": "relaxed structure and ground state", "method": {"name": "revPBE+D3", "program": "dft", "in_general": "The crystal is relaxed with density functional theory in a plane-wave PAW code, using revPBE+D3, with spin. That is revPBE, a GGA functional, with the D3(BJ) correction for dispersion forces. DFT starts from a learned potential's guess (PET-MAD or PET-OMat) where that lies near the starting structure, and from the starting structure too where the guess goes far. A few collinear magnetic orders are tried wherever a moment survives, and the relaxation keeps the starting symmetry unless such an order lowers it. All this is at 0 K, for perfectly ordered crystals, without zero-point energy, spin–orbit coupling or a Hubbard U."}, "structure": {"cell": {"a": 4.364}, "sites": [["Cs", "1a", 0, 0, 0], ["Br", "1b", 0.5, 0.5, 0.5]], "relaxed_in": "revPBE+D3", "starting_structure": "a measured one from the Crystallography Open Database", "before_relaxation": {"space_group": "Pm-3m", "cell": {"a": 4.286}, "sites": [["Cs", "1a", 0, 0, 0], ["Br", "1b", 0.5, 0.5, 0.5]]}}, "values": {"volume_Å3_per_atom": 41.55, "density_g_per_cm3": 4.25, "formation_energy_eV_per_atom": -1.833, "band_gap_eV": 4.56, "least_direct_gap_eV": 4.58, "magnetic_order": "none"}, "measured": ["Measured at an unlisted temperature: a = 4.286 Å (Wyckoff, Crystal Structures, volume 1, 1963; COD 9008788). That cell is probably in the old kX units, and so may be 0.2% too short. The relaxed volume is 5.6% larger."], "notes_on_the_results": {"notes": ["Relaxed CsBr: space group Pm-3m, 2 atoms in the primitive cell, 41.55 Å³ per atom, 4.25 g/cm³", "Neighbours: Cs has 8 Br at 3.78 Å [CsBr₈ cube]. Br has 8 Cs at 3.78 Å.", "Formation energy: −1.833 eV per atom, from bcc Cs (space group Im-3m) and solid Br₂ (space group Cmce).", "Magnetism: no moments survive from a start with parallel spins.", "Band gap (revPBE+D3): 4.56 eV, indirect, from M to Γ. The least direct gap is 4.58 eV, at Γ."]}, "run_times": {"this_calculation": ["The learned potential PET-MAD, first guess at the structure, which DFT may not use (2 atoms): 14 s on 4 vCPUs (Intel Xeon).", "revPBE+D3 single point (2 atoms, 108 k-points, spin-polarised): 1 s on 4 vCPUs (Intel Xeon).", "revPBE+D3 relaxation, 2 runs (2 atoms): 1 s (500 k-points, 2 steps) and 2 s (108 k-points, 5 steps) on 4 vCPUs (Intel Xeon).", "revPBE+D3 single point with band energies, 2 runs (2 atoms, 108 k-points): 1 s (bands at 48 k-points) and 1 s (bands at 12 k-points) on 4 vCPUs (Intel Xeon).", "s-dftd3, D3 dispersion energies at several volumes (2 atoms): 1 s on 4 vCPUs (AMD EPYC).", "Together these used 84 vCPU-seconds."]}}